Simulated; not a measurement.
{"formula": "Ga3AlO6", "space_group": "R-3", "property": "thermal expansion", "method": {"name": "the quasi-harmonic approximation to first order (Grüneisen's relation), by finite displacements in r²SCAN", "program": "The DFT code for the forces and stresses, with our own scripts for the phonons and their sums", "known_error": "In our test of r²SCAN on 31 insulators without moments, mostly simple and all bonded in three dimensions, the mean coefficient near 300 K was typically 9% from the measured one, and nine in ten were within 20%, while the seven whose axes were compared, all uniaxial, were typically 1 × 10⁻⁶/K off along an axis and 4 at worst, which a crystal that expands more may exceed."}, "notes": ["The phonons are frozen waves at one special wavevector, in a supercell of 40 atoms, with the crystal pulled and pushed by up to 0.8%.", "The modes and the stiffness are kept as at 0 K, so above 300 K a real crystal's coefficient usually rises further than these do.", "The full quasi-harmonic approximation, which lets the crystal soften as it swells and here, as a simplification, takes each frequency as a straight line in the strain, tends to overshoot in insulators.", "The listed modes are at the volume of 0 K, and their Grüneisen parameters are for pressure from all sides. A single mode's is less sure than a group's, above all at a low frequency.", "Left out are defects, melting and other changes of phase, and any anharmonicity beyond the modes' shift with strain.", "A mean coefficient is over the directions, and at one temperature unless a range is named. The bulk moduli are Reuss's bound. Those at 0 and 300 K are the static lattice's at those temperatures' volumes, so they have only the softening that comes from swelling. The modes are grouped by frequency, and their Grüneisen parameters are weighted by heat capacity. Those, the thermal pressures and any compliances are at the volume of 0 K with zero-point motion, and the mean coefficient is the thermal pressure over three times the modulus there.", "Wavevectors q are in the reciprocal axes of the conventional cell.", "The remaining notes are on the crystal's structure and ground state.", "The gap in r²SCAN is typically 20 to 30% too narrow, by our tests."], "caution": "Some of these results are doubtful; see the notes after them.", "structure": {"cell": {"a": 4.929, "c": 26.675}, "sites": [["Ga", "6c", 0, 0, 0.0737], ["Ga", "6c", 0, 0, 0.1784], ["Ga", "6c", 0, 0, 0.3213], ["Al", "6c", 0, 0, 0.4258], ["O", "18f", 0.001, 0.2994, 0.3759], ["O", "18f", 0.0109, 0.6955, 0.1246]], "relaxed_in": "r²SCAN", "starting_structure": "an ordered model of a disordered alloy, made by putting other elements into a structure from the Materials Project or the Crystallography Open Database and relaxing it with the learned potential PET-OMat"}, "values": {"mean_linear_expansion_at_300_K_1e-6_per_K": 6.6, "expansion_by_axis_at_300_K_1e-6_per_K": {"a": 6.1, "b": 6.1, "c": 7.7}, "thermal_pressure_by_axis_at_300_K_MPa_per_K": {"a": 4.6, "b": 4.6, "c": 4.6}, "compliances_at_0_K_per_TPa": {"S11 + S12": 1.95, "S13": -0.63, "S33": 2.94}, "mean_linear_expansion_by_temperature_1e-6_per_K": {"100 K": null, "200 K": 4.8, "300 K": 6.6, "400 K": 7.6, "500 K": 8.1, "700 K": 8.6, "1000 K": 8.9, "1300 K": 9.1}, "mean_linear_expansion_from_300_to_1000_K_1e-6_per_K": 8.3, "fully_quasi_harmonic_expansion_at_300_K_1e-6_per_K": 6.8, "mean_gruneisen_parameter_at_300_K": 1.46, "mean_frequency_by_third_of_the_modes_cm-1": {"lowest": 209, "middle": 404, "highest": 617}, "gruneisen_parameter_by_third_of_the_modes": {"lowest": 1.4, "middle": 1.4, "highest": 1.6}, "part_of_mean_expansion_by_third_of_the_modes_1e-6_per_K": {"lowest": 2.7, "middle": 2.2, "highest": 1.7}, "thermal_pressure_at_300_K_MPa_per_K": 4.6, "zero_point_swelling_percent_of_volume": 0.82, "volume_at_300_K_Å3_per_atom": 9.46, "density_at_300_K_g_per_cm3": 5.83, "static_bulk_modulus_GPa": 239, "bulk_modulus_at_0_K_GPa": 232, "bulk_modulus_at_300_K_GPa": 230, "heat_capacity_at_constant_pressure_at_300_K_J_per_K_mol_atoms": 18.1, "specific_heat_at_300_K_J_per_g_K": 0.546, "calculated_wavevectors": [{"at": "q = (0, 1/2, 1)", "modes_as_cm-1_and_gruneisen_parameter": [[129, 2.1], [137, 1.6], [137, 1.7], [149, 1.7], [157, 1.0], [162, 1.2], [172, 1.34], [181, 1.76], [181, 1.01], [197, 1.25], [200, 1.14], [217, 1.21], [231, 1.4], [242, 1.3], [251, 1.86], [268, 1.16], [274, 1.41], [280, 1.41], [299, 1.27], [307, 1.37], [316, 1.23], [323, 1.33], [344, 1.27], [349, 1.26], [360, 1.33], [367, 1.55], [378, 1.28], [388, 0.92], [398, 1.41], [401, 1.66], [404, 1.41], [426, 1.17], [427, 1.69], [433, 1.5], [439, 1.61], [440, 1.42], [453, 1.57], [468, 1.93], [481, 1.72], [482, 1.97], [502, 1.76], [505, 1.78], [511, 1.69], [541, 1.78], [547, 1.59], [554, 1.54], [565, 1.56], [586, 1.52], [588, 1.6], [601, 1.86], [602, 1.55], [626, 1.34], [656, 1.32], [692, 1.39], [696, 1.51], [701, 1.52], [702, 1.47], [712, 1.29], [716, 1.34], [731, 1.28]]}]}, "ground_state": {"method": "r²SCAN", "program": "dft", "energy_above_hull_meV_per_atom": 21, "magnetic_order": "none"}, "notes_on_the_results": {"notes": ["As a check, another set that samples the zone more coarsely (one special wavevector, in a supercell of 40 atoms) gives a mean coefficient of 7.1 × 10⁻⁶/K and a mean Grüneisen parameter of 1.57. Along an axis the two sets' coefficients differ by up to 1.2 × 10⁻⁶/K. Both sets were chosen by the learned potentials PET-OMAD and PET-MAD, which give 8.1 and 7.3 × 10⁻⁶/K for the mean coefficient, on structures that the potentials relaxed and DFT didn't.", "At 100 K these wavevectors give a mean coefficient of 1.9 × 10⁻⁶/K, which may be far off and isn't counted as a result, since they stand poorly for the lowest modes.", "In the coarser set of wavevectors, the Grüneisen parameters of the groups of modes differ by up to 0.31, and their mean frequencies by up to 5%.", "No mode at these wavevectors has a negative Grüneisen parameter.", "In DFT the crystal has no imaginary mode at the wavevectors that were calculated for these numbers, near the volume that zero-point motion gives it. It is stable throughout the zone in the learned potentials PET-OMAD, PET-MAD and PET-OMat, on structures that the potentials relaxed and DFT didn't.", "A separate calculation of its harmonic spectrum, by frozen waves, found no imaginary mode at its own wavevectors."]}, "run_times": {"this_property": ["The learned potential PET-OMAD, relaxation, and quasi-harmonic phonons in supercells (20-atom unit cell): 3.2 min on 4 vCPUs (AMD EPYC).", "The learned potential PET-MAD, relaxation, and quasi-harmonic phonons in supercells (20-atom unit cell): 4.1 min on 4 vCPUs (AMD EPYC).", "The learned potential PET-OMat, relaxation, and quasi-harmonic phonons in supercells (20-atom unit cell): 3.1 min on 4 vCPUs (AMD EPYC).", "r²SCAN single point, 30 runs (20 atoms, 196 k-points): 15 to 38 s each on 4 vCPUs (AMD EPYC), summing to 11 min.", "r²SCAN single point, 160 runs (40 atoms, 30 k-points): 12 to 30 s each on 16 vCPUs (AMD EPYC), summing to 48 min.", "Together these used 14 vCPU-hours."]}}